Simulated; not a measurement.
{"formula": "Rb2CuPtO4", "space_group": "Amm2", "property": "relaxed structure and formation energy", "method": {"name": "r²SCAN", "program": "dft", "known_error": "On oxides and halides in our tests, it missed measured formation enthalpies by 0.07 eV per atom and volumes by 1% on average. Its competing phases and elements may have used any of our builds. Put on one zero, their energies agreed within 0.13 meV per atom in nine of ten, but about one magnetic run in fifty ended in another state."}, "notes": ["A learned potential took the relaxation's first steps, and DFT finished it. No distortion of lower symmetry was looked for, except any that an order of spins or orbitals brings, so the crystal may be unstable against one.", "The values with spin–orbit coupling rest on a further run, with no atom moved and the spins started along c. All the others leave it out.", "The hull is built from a list of measured and predicted phases of these elements, in the same method. Most of those were relaxed by a learned potential and then loosely by DFT, which in a few left the potential's cell as it was.", "In our tests the cohesive energies of 22 transition metals missed by 0.4 eV per atom on average, and a compound carries its elements' errors in proportion.", "A label such as Rb1 counts that element's sites, in the structure's order.", "The formation energy is relative to bcc Rb, fcc Cu, fcc Pt and O₂ molecules.", "Our list of phases has no other structure of this formula, so none was compared.", "r²SCAN binds monovalent Cu in oxides too weakly against divalent Cu and the metal, by about 0.1 eV for each Cu atom in our test against measurement. So it makes Cu₂O unstable against CuO and Cu, though the real one is stable.", "Its gap is called direct or indirect in the zone of the magnetic cell, which is twice as large as the crystal's primitive cell and folds its bands.", "The magnetic orders were compared without spin–orbit coupling, which is strong on Pt, and can change which is lowest.", "r²SCAN can choose the wrong magnetic order, or give one to a crystal that really has none."], "caution": "Some of these results are doubtful; see the notes after them.", "values": {"formation_energy_eV_per_atom": -1.04, "energy_above_hull_meV_per_atom": 62, "cohesive_energy_eV_per_atom": 3.84, "band_gap_eV": 0.28, "gap_is_direct": false, "least_direct_gap_eV": 0.32, "density_g_per_cm3": 4.96, "volume_Å3_per_atom": 20.66, "magnetic_order": "antiferromagnetic", "kind_of_order_is_decided_in_this_method": true, "net_moment_μB_per_formula_unit": 0.0, "formation_energy_with_spin_orbit_eV_per_atom": -1.048, "band_gap_with_spin_orbit_eV": 0.24, "dimensions_of_bonding": 3, "is_polar": true, "nearest_neighbours_Å": {"Cu–O": 1.82, "Pt–O": 1.98, "Rb–O": 2.79}, "neighbours": {"Rb1": "6 O (2 at 2.79 and 4 at 2.93 Å)", "Rb2": "6 O (2 at 2.85 and 4 at 3.06 Å)", "Cu": "4 O at 1.82 Å [CuO₄ square, angles 85 to 97°]", "Pt": "4 O at 1.98 Å [PtO₄ square, angles 77 to 105°]", "O1": "1 Cu at 1.82 Å, 1 Pt at 1.98 Å (Cu–O–Pt 99°) and 3 Rb (1 at 2.85 and 2 at 2.93 Å)", "O2": "1 Cu at 1.82 Å, 1 Pt at 1.98 Å (Cu–O–Pt 99°) and 3 Rb (1 at 2.79 and 2 at 3.06 Å)"}, "shortest_distances_of_other_pairs_Å": {"Cu–Pt": 2.89, "Rb–Cu": 3.33, "Rb–Pt": 3.37, "Rb–Rb": 3.99}, "lowest_mixture_of_other_formulas": [{"formula": "RbCuO2", "space_group": "Cmcm", "share_of_atoms": 0.429, "formation_energy_eV_per_atom": -1.139, "structure_is_from": "the Materials Project"}, {"formula": "Rb3Pt2O4", "space_group": "Cmcm", "share_of_atoms": 0.321, "formation_energy_eV_per_atom": -1.184, "structure_is_by_analogy": true}, {"formula": "Rb2Pt3O7", "space_group": "P-1", "share_of_atoms": 0.214, "formation_energy_eV_per_atom": -0.962, "structure_is_by_analogy": true}, {"formula": "CuO", "space_group": "C2/c", "share_of_atoms": 0.036, "formation_energy_eV_per_atom": -0.771, "structure_is_from": "the Materials Project"}], "energy_above_that_mixture_meV_per_atom": 62}, "structure": {"cell": {"a": 5.773, "b": 4.827, "c": 11.863}, "sites": [["Rb", "2a", 0, 0, 0], ["Rb", "2b", 0.5, 0, 0.3868], ["Cu", "2a", 0, 0, 0.6929], ["Pt", "2b", 0.5, 0, 0.688], ["O", "4c", 0.2272, 0, 0.587], ["O", "4c", 0.2352, 0, 0.7946]], "relaxed_in": "r²SCAN", "before_relaxation": {"source": "a calculated one from the Open Quantum Materials Database", "space_group": "Amm2", "cell": {"a": 5.812, "b": 4.617, "c": 12.073}, "sites": [["Rb", "2a", 0, 0, 0], ["Rb", "2b", 0.5, 0, 0.3922], ["Cu", "2a", 0, 0, 0.6978], ["Pt", "2b", 0.5, 0, 0.6911], ["O", "4c", 0.2436, 0, 0.5869], ["O", "4c", 0.2531, 0, 0.801]]}}, "notes_on_the_results": {"notes": ["Through its 4 O, Cu shares edges with 2 Pt. Through its 4 O, Pt shares edges with 2 Cu. That count leaves out Rb.", "Spin–orbit coupling changes the gap by at most a third, and on average narrows the direct gaps by under a third of the least one, so the bands are taken not to be inverted by it.", "Without a U, the gap in r²SCAN of a compound with moments on an open d shell can be several times too narrow."]}, "run_times": {"relaxation_and_ground_state": ["The learned potential PET-MAD, first guess at the structure, which DFT may not use (8 atoms): 11 s on 4 vCPUs (AMD EPYC).", "r²SCAN single point, 9 runs: from 8 s (8 atoms, 120 k-points, spin-polarised, light settings) to 45 s (16 atoms, 60 k-points, spin-polarised, light settings) on 4 vCPUs, summing to 3.0 min.", "r²SCAN single point, 5 runs (spin-polarised): from 13 s (16 atoms, 72 k-points, light settings) to 51 s (16 atoms, 320 k-points) on 16 vCPUs (Intel Xeon), summing to 2.2 min.", "r²SCAN relaxation, 2 runs (spin-polarised): 38 s (8 atoms, 240 k-points, 6 steps) and 52 s (16 atoms, 320 k-points, 3 steps) on 16 vCPUs (Intel Xeon).", "r²SCAN single point with band energies, 3 runs (16 atoms, spin-polarised): from 16 s (45 k-points, bands at 11 k-points) to 82 s (320 k-points, bands at 101 k-points) on 16 vCPUs (Intel Xeon), summing to 2.8 min.", "r²SCAN+SOC single point with band energies, 2 runs (16 atoms, 45 k-points): 31 s (with a search for the band edges over many further k-points) and 34 s (bands at 11 k-points) on 16 vCPUs (Intel Xeon).", "Together these used 2.2 vCPU-hours."]}}